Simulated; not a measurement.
{"fragment": "Ti(CH3CH(CH3)O)3(NH)", "formula": "TiC9H22NO3", "face": "TiN(100)", "about": "Part of a network of reactions for the thermal atomic layer deposition of TiN on itself. The slab was cut from the crystal at rev-vdW-DF2's lattice (a = 4.230 Å), and is 6.4 Å thick, with its lowest 50% of atoms held and N and Ti outermost. In rev-vdW-DF2 it had the lowest surface energy of 6 endings with the film's own formula, of 6 low-index faces that aren't polar, each in its smallest cell. In rev-vdW-DF2's tests of this slab with Cl, CO and an adatom, a finer k-mesh than the energies' moved an energy of adsorption by up to 0.03 eV (1.4%), a wider cell (where the site was the same) by 0.010 eV (0.5%), and more held layers by 0.12 eV (6.2%), where the percentages are of those energies' mean size. Its low work function can bring the program's warning of density in the vacuum, but 7.5 Å more vacuum moved the energies of NH₃, NH₂ and Br by under 0.001 eV (0.1% of their binding). Vibrations are taken on a rigid slab, so by the reduced mass the stretch of a bond to one of its N, other than H's, can be a quarter or more too low.", "method": "Plane-wave PAW DFT. rev-vdW-DF2 made the structures and vibrations, from starts that learned potentials proposed, and r²SCAN+rVV10, optB88-vdW and RPBE are single points on those structures. optB88-vdW is close kin to rev-vdW-DF2, so their agreement shows little, and RPBE has no dispersion, so it binds large fragments too weakly. A star marks what is adsorbed. Each fragment is alone in its cell on a clean face, where a film that grows is crowded and rough. Energies are electronic, with no zero-point energy unless they say so. The slab is Ti60N60, with its lowest 60 atoms held, in a cell of 1.34 nm² by 25 Å, with a dipole correction. Its k-mesh is 2×2 shifted for structures and 2×2 shifted for energies, which are extrapolated from a Gaussian smearing of 0.2 eV. Each energy had a search for lower electronic states. rev-vdW-DF2's also tested for a magnet, and the other methods have spin only where it found one. Free molecules and solids were relaxed in rev-vdW-DF2 too, in cells and meshes of their own, and each method has one cutoff for them and the slab. Atoms count as bonded within 1.22 times the sum of their covalent radii plus 0.1 Å, and hollows of different stacking aren't told apart. Wavenumbers are with the slab held still, so by the reduced mass the stretch of a bond to one of its atoms is too low, by up to about half where that atom is much the lighter.", "search": "The learned potential PET-MAD relaxed 112 starts, which were made by docking it at random sites. It then tried 96 changes to the lowest. Another learned potential relaxed 144 more starts. DFT relaxed 4 of the proposed structures.", "known_errors": ["Against 9 binding energies of H, O and small molecules on Ru, Rh and Ir, derived from measurements, the mean absolute error was 0.33 eV (29% of the mean size) in rev-vdW-DF2, 0.49 (43%) in r²SCAN+rVV10, 0.33 (29%) in optB88-vdW and 0.29 (25%) in RPBE. In rev-vdW-DF2, all of them were too strong. RPBE's error is mostly that of NH₃ and two alkanes, which it binds too weakly or not at all. In rev-vdW-DF2, 7 differences between them of over 0.2 eV (0.61 on average) were 25% off, and 100% had the right sign. So rev-vdW-DF2 missed our pass mark (0.2 eV and 25%, with differences under 50% off and 85% right in sign). Trends between faces are barely tested. No measured case had a halogen, a precursor or a large ligand, or was on Mo or a compound.", "In all 26 whole reactions that were checked against tabulated enthalpies (of metal halides, carbonyls and RuO₄), all four methods put the way from the gaseous precursor to the film too far uphill, by a mean 1.6 to 1.9 eV a molecule (47% to 57% of the mean size). Their spread doesn't show this error, and how it's shared among the steps is unknown.", "A random 75 early fragments were searched again, about three times as hard and from another seed. In rev-vdW-DF2 that found a state over 0.1 eV lower (3% of a mean formation energy) in 6 of them, by at most 0.8 eV. The larger ones among them had had about 50 to 65 starts on PET-MAD, where later ones have 112."], "formation_energy_eV": {"reaction": "Ti(solid) + 9 CH4(g) + 3 H2O(g) + NH3(g) → Ti(CH3CH(CH3)O)3(NH)* + 11.5 H2(g)", "rev-vdW-DF2": -0.47, "r²SCAN+rVV10": -0.51, "optB88-vdW": -1.27, "RPBE": 4.43, "range": "5.70 eV, 341% of their mean size (0.80 eV without RPBE)", "signs": "differ, but only by RPBE's"}, "in_rev-vdW-DF2": {"bonded": "Ti to 1 N and 4 Ti; O to 1 Ti (×3); N to 1 Ti", "bonds_to_the_slab_Å": {"Ti1–N(s)": [1.91], "Ti1–Ti(s)": [2.81, 2.92, 2.94, 2.98], "O12–Ti(s)": [2.1], "O23–Ti(s)": [2.06], "O34–Ti(s)": [2.05], "N35–Ti(s)": [2.0]}, "own_bonds_Å": {"C2–C6": 1.53, "C6–C8": 1.53, "Ti1–O12": 2.05, "C6–O12": 1.43, "C13–C17": 1.53, "C17–C19": 1.53, "Ti1–O23": 2.03, "C17–O23": 1.42, "C24–C28": 1.53, "C28–C30": 1.53, "Ti1–O34": 2.07, "C28–O34": 1.42, "Ti1–N35": 1.89}, "bader_charge_e": -1.11, "bader_charges_e": {"Ti1": 1.91, "C2": 0.01, "C6": 0.53, "C8": 0.01, "O12": -1.16, "C13": 0.02, "C17": 0.55, "C19": 0.01, "O23": -1.17, "C24": 0.01, "C28": 0.55, "C30": 0.02, "O34": -1.18, "N35": -1.3}, "work_function_eV": {"clean": 3.18, "with_it": 2.82}, "d_band_centre_of_the_bonded_atoms_when_clean_eV": 0.79, "largest_move_of_a_slab_atom_Å": 0.28, "wavenumbers_cm-1": "46 48 61 73 74 85 86 99 101 144 145 158 183 194 200 215 225 229 233 247 257 270 285 286 301 315 325 359 384 391 394 412 428 441 444 501 513 525 538 595 643 815 817 819 886 888 889 898 899 905 936 941 952 1093 1097 1102 1107 1107 1114 1143 1144 1148 1287 1297 1302 1308 1312 1316 1328 1329 1330 1337 1340 1347 1413 1415 1419 1426 1427 1431 1434 1437 1441 1450 1454 1458 2823 2829 2831 2876 2885 2917 2923 2928 2930 2971 2972 2982 2989 2992 2992 3003 3013 3016 3018 3024 3025 3409", "poses_and_their_eV_above_it_on_the_structures_mesh": [["Ti to 1 N and 4 Ti; O to 1 Ti (×3); N to 1 Ti", 0.0], ["Ti to 1 N and 4 Ti; O to 1 Ti (×3); N to 1 Ti", 0.02], ["Ti to 1 N and 4 Ti; O to 1 Ti (×3); N to 1 Ti", 0.09]], "structure_Å": "Ti1 0.00 0.00 1.95; C2 -0.59 -1.94 4.44; H3 -1.45 -1.33 4.77; H4 -0.36 -2.67 5.23; H5 0.29 -1.30 4.32; C6 -0.93 -2.65 3.12; H7 -0.06 -3.26 2.82; C8 -2.16 -3.54 3.31; H9 -3.03 -2.94 3.62; H10 -2.41 -4.05 2.37; H11 -1.96 -4.31 4.08; O12 -1.17 -1.67 2.11; C13 1.30 3.77 3.42; H14 1.59 4.39 2.56; H15 0.21 3.87 3.57; H16 1.82 4.16 4.31; C17 1.68 2.31 3.17; H18 1.39 1.72 4.06; C19 3.18 2.14 2.97; H20 3.40 1.12 2.62; H21 3.56 2.89 2.25; H22 3.72 2.32 3.91; O23 0.93 1.80 2.07; C24 -3.94 0.46 3.06; H25 -3.72 -0.58 2.77; H26 -4.50 0.46 4.00; H27 -4.60 0.92 2.30; C28 -2.65 1.26 3.18; H29 -2.12 0.90 4.09; C30 -2.91 2.75 3.36; H31 -3.50 2.94 4.28; H32 -1.97 3.31 3.43; H33 -3.49 3.14 2.51; O34 -1.78 1.04 2.08; N35 1.61 -0.98 2.10; H36 2.23 -1.50 2.73; Ti(s) 1.81 -1.10 0.11; Ti(s) -1.22 -1.86 0.03; Ti(s) -1.96 1.16 0.03; Ti(s) 1.04 1.92 0.02; N(s) -0.07 0.02 0.04"}, "run_times": ["a search for a fragment's poses with the learned potential PET-MAD (156 atoms): 1,812 s on 16 vCPUs (Intel Xeon).", "relaxations with a learned potential, and not DFT (156 atoms): 48 s on one shared H100.", "rev-vdW-DF2 relaxation of a slab, 5 runs (120 to 156 atoms): 53 to 1,462 s each on 16 vCPUs (AMD EPYC, Intel Xeon).", "rev-vdW-DF2 single point on a slab, with a search for lower electronic states, 3 runs (120 to 156 atoms): 85 to 1,172 s each on 16 vCPUs (AMD EPYC, Intel Xeon).", "r²SCAN+rVV10 single point on a slab, with a search for lower electronic states, 2 runs (120 to 156 atoms): 297 to 878 s each on 16 vCPUs (Intel Xeon).", "optB88-vdW single point on a slab, with a search for lower electronic states, 2 runs (120 to 156 atoms): 63 to 73 s each on 16 vCPUs (AMD EPYC).", "RPBE single point on a slab, with a search for lower electronic states, 2 runs (120 to 156 atoms): 35 to 45 s each on 16 vCPUs (AMD EPYC, Intel Xeon).", "rev-vdW-DF2 force constants of an adsorbate by finite differences in the DFT code, 6 runs (156 atoms): 778 to 1,742 s each on 16 vCPUs (AMD EPYC, Intel Xeon)."]}